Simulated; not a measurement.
{"formula": "Nb3TeI7", "space_group": "P3m1", "property": "self-trapping of a carrier as a small polaron", "of": {"carrier": "electron"}, "method": {"name": "r²SCAN+rVV10 supercell at one k-point, searched from several distortions in PBEsol, with the carrier's self-interaction avoided by taking its energy from an orbital of the distorted, neutral cell and its forces from a run with a twentieth of it, and corrected for the cell's size", "program": "VASP 6.6.1, with our DFT code for the permittivities, and pydefect 0.10.1 for the correction", "known_error": "In 34 cases in oxides and halides, of which only three were free holes, it agreed with measurement on whether a carrier traps itself."}, "notes": ["A starting distortion around a single atom was calculated for Nb, and for no other element.", "Only a few of the crystal's bonds and sites were distorted, so a trap elsewhere isn't ruled out.", "The values leave out spin–orbit coupling."], "caution": "The crystal's structure or ground state is in some doubt; see the notes after the results.", "values": {"trapping_energy_eV": 0.0}, "structure": {"cell": {"a": 7.67, "c": 6.949}, "sites": [["Nb", "3d", 0.132, 0.868, 0], ["Te", "1a", 0, 0, 0.2971], ["I", "1b", "1/3", "2/3", 0.7865], ["I", "3d", 0.5012, 0.4988, 0.2229], ["I", "3d", 0.8309, 0.1691, 0.7363]], "relaxed_in": "r²SCAN+rVV10", "starting_structure": "a calculated one from the Materials Project"}, "ground_state": {"method": "r²SCAN+rVV10", "program": "our DFT code", "energy_above_hull_meV_per_atom": 0, "magnetic_order": "none"}, "notes_on_the_results": {"notes": ["The supercell has 55 atoms, and its images lie 10.3 Å apart. In that cell, at one mean-value k-point, away from Γ, VASP relaxed one starting distortion with PBEsol, in which it never bound the electron, and then that one with r²SCAN+rVV10. In r²SCAN+rVV10, at that k-point, the undistorted cell's lowest empty orbital is 82% on Nb and 16% on I, counting only what lies within spheres about the atoms, which would miss much of it if it is s-like.", "No self-trapped electron was found. Held on a pair of Nb that were 3.04 Å apart, it costs 0.18 eV more than a free electron at the conduction-band bottom, and is on the verge of spreading out. So the trapping energy is given as 0. A large polaron, wider than the cell, isn't ruled out.", "The remaining notes are on the crystal's structure and ground state.", "At its size, the gap in r²SCAN+rVV10 is typically 20 to 40% too narrow, by our tests, and can be under half the real one."]}, "run_times": {"this_property": ["Our DFT code, r²SCAN single point, 2 runs (11 atoms): 13 s (36 k-points) and 23 s (150 k-points) on 4 vCPUs (AMD EPYC).", "Our DFT code, r²SCAN single point with band energies (11 atoms, 80 k-points, bands at 51 k-points): 15 s on 16 vCPUs (AMD EPYC).", "Our DFT code, r²SCAN single point with band energies (11 atoms, 80 k-points, bands at 10 k-points): 17 s on 4 vCPUs (AMD EPYC).", "Our DFT code, r²SCAN DFPT Γ-point phonons, permittivity and Born charges with their ground state (11 atoms, 150 k-points, further k-points of its own for the field's response): 2.4 min on 16 vCPUs (Intel Xeon).", "pydefect, finite-size charge corrections: 2 s on 4 vCPUs (AMD EPYC)."]}}